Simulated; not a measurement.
{"formula": "Ti3Te5", "space_group": "P-1", "property": "relaxed structure and formation energy", "method": {"name": "r²SCAN+rVV10", "program": "dft", "known_error": "On compounds with a large volume per atom in our tests, it missed measured formation enthalpies by 0.06 eV per atom and volumes by 1.7% on average. Its competing phases and elements may have used any of our builds. Put on one zero, their energies agreed within 0.13 meV per atom in nine of ten, but about one magnetic run in fifty ended in another state."}, "notes": ["A learned potential took the relaxation's first steps, and DFT finished it. No distortion of lower symmetry was looked for, except any that an order of spins or orbitals brings, so the crystal may be unstable against one.", "The values with spin–orbit coupling rest on a further run, with no atom moved and the spins started along c. All the others leave it out.", "The hull is built from a list of measured and predicted phases of these elements, in the same method. Most of those were relaxed by a learned potential and then loosely by DFT, which in a few left the potential's cell as it was.", "In our tests the cohesive energies of 22 transition metals missed by 0.4 eV per atom on average, and a compound carries its elements' errors in proportion.", "The states at the Fermi level are averaged over about 0.1 eV.", "A label such as Ti1 counts that element's sites, in the structure's order.", "The formation energy is relative to ω-Ti (lower in r²SCAN+rVV10 than its usual form) and trigonal Te.", "Our list of phases has no other structure of this formula, so none was compared.", "r²SCAN+rVV10 can give a metal moments that are too large, or that the real one lacks, and can choose the wrong order."], "values": {"formation_energy_eV_per_atom": -0.851, "energy_above_hull_meV_per_atom": 9, "cohesive_energy_eV_per_atom": 4.26, "band_gap_eV": 0.0, "states_at_fermi_level_per_eV_per_atom": 0.48, "unenhanced_sommerfeld_coefficient_mJ_per_K2_per_mol_of_atoms": 1.14, "density_g_per_cm3": 6.26, "volume_Å3_per_atom": 25.92, "magnetic_order": "ferromagnetic", "kind_of_order_is_decided_in_this_method": true, "net_moment_μB_per_formula_unit": 1.08, "formation_energy_with_spin_orbit_eV_per_atom": -0.845, "band_gap_with_spin_orbit_eV": 0.0, "states_at_fermi_level_with_spin_orbit_per_eV_per_atom": 0.49, "dimensions_of_bonding": 3, "is_polar": false, "nearest_neighbours_Å": {"Ti–Te": 2.72}, "neighbours": {"Ti1": "6 Te (2 at 2.75, 2 at 2.76 and 2 at 2.78 Å) and 2 Ti at 3.09 Å [TiTe₆ octahedron, angles 87 to 93°]", "Ti2 and Ti4": "6 Te at 2.72 to 2.84 Å [TiTe₆ octahedron, angles 85 to 95°]", "Ti3": "6 Te at 2.76 to 2.84 Å and 1 Ti at 3.09 Å [TiTe₆ octahedron, angles 84 to 93°]", "Te1 and Te3": "4 Ti at 2.76 to 2.84 Å", "Te2 and Te5": "3 Ti at 2.72 to 2.79 Å", "Te4": "4 Ti (2 at 2.75, 1 at 2.78 and 1 at 2.81 Å)"}, "lowest_mixture_of_other_formulas": [{"formula": "Ti5Te8", "space_group": "C2/m", "share_of_atoms": 0.812, "formation_energy_eV_per_atom": -0.867, "structure_is_from": "the Materials Project"}, {"formula": "TiTe2", "space_group": "P-3m1", "share_of_atoms": 0.188, "formation_energy_eV_per_atom": -0.83, "structure_is_from": "the Materials Project"}], "energy_above_that_mixture_meV_per_atom": 9}, "structure": {"cell": {"a": 6.723, "b": 7.473, "c": 9.247, "alpha": 105.55, "beta": 111.11, "gamma": 90.36}, "sites": [["Ti", "1a", 0, 0, 0], ["Ti", "1e", 0.5, 0.5, 0], ["Ti", "2i", 0.0977, 0.7169, 0.2001], ["Ti", "2i", 0.3137, 0.1038, 0.6021], ["Te", "2i", 0.0204, 0.9329, 0.6958], ["Te", "2i", 0.1804, 0.4494, 0.6984], ["Te", "2i", 0.2217, 0.3536, 0.1123], ["Te", "2i", 0.3883, 0.8586, 0.0921], ["Te", "2i", 0.4137, 0.7433, 0.5018]], "relaxed_in": "r²SCAN+rVV10", "before_relaxation": {"source": "a guess, made by putting other elements into another crystal's structure, and relaxing or resizing it with learned potentials", "space_group": "P-1", "cell": {"a": 6.759, "b": 7.589, "c": 9.368, "alpha": 106.06, "beta": 110.79, "gamma": 90.38}, "sites": [["Ti", "1a", 0, 0, 0], ["Ti", "1e", 0.5, 0.5, 0], ["Ti", "2i", 0.0901, 0.7149, 0.1959], ["Ti", "2i", 0.3162, 0.102, 0.6003], ["Te", "2i", 0.0196, 0.9352, 0.6949], ["Te", "2i", 0.1852, 0.4462, 0.701], ["Te", "2i", 0.2211, 0.355, 0.1115], ["Te", "2i", 0.387, 0.8556, 0.0941], ["Te", "2i", 0.4085, 0.7451, 0.4974]]}}, "notes_on_the_results": {"notes": ["Through its 6 Te, each Ti shares faces with 0 to 2 Ti, edges with 0 to 6 Ti, and corners with 1 to 12 Ti (Ti–Te–Ti 129 to 133°).", "The relaxed crystal is itself among the listed phases, one built by analogy with a form of LiTi₅Te₁₀."]}, "run_times": {"relaxation_and_ground_state": ["The learned potential PET-MAD, first guess at the structure, which DFT may not use (16 atoms): 14 s on 4 vCPUs (AMD EPYC).", "r²SCAN+rVV10 single point, 32 runs: from 15 s (16 atoms, 96 k-points, light settings) to 1.7 min (32 atoms, 120 k-points, spin-polarised) on 16 vCPUs, summing to 24 min.", "r²SCAN+rVV10 relaxation, 4 runs (spin-polarised): from 60 s (16 atoms, 96 k-points, 5 steps) to 3.3 min (32 atoms, 120 k-points, 4 steps) on 16 vCPUs (AMD EPYC), summing to 8.2 min.", "r²SCAN+rVV10 single point, 14 runs (16 atoms, 96 k-points, spin-polarised, light settings): 2.3 to 13 min each on 16 vCPUs (AMD EPYC), summing to 91 min.", "r²SCAN+rVV10 single point, 4 runs (32 atoms, 48 k-points, spin-polarised, light settings): 3.5 to 19 min each on 32 vCPUs (AMD EPYC), summing to 46 min.", "r²SCAN+rVV10 single point, with its SCF unconverged, 2 runs (32 atoms, 48 k-points, spin-polarised, light settings): 13 to 16 min each on 16 vCPUs (AMD EPYC).", "r²SCAN+rVV10 single point with band energies (16 atoms, 240 k-points, bands at 329 k-points, spin-polarised): 2.6 min on 16 vCPUs (AMD EPYC).", "r²SCAN+rVV10 single point with density of states (16 atoms, 48 k-points, 384-point k-mesh for the density of states, spin-polarised): 52 s on 16 vCPUs (AMD EPYC).", "r²SCAN+rVV10+SOC single point with density of states (16 atoms, 48 k-points, 384-point k-mesh for the density of states): 13 min on 16 vCPUs (AMD EPYC).", "Together these used 70 vCPU-hours."]}}